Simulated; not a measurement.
{"formula": "Sc4CoCu2Zn", "space_group": "R-3m", "property": "optical response and colour of a metal", "method": {"name": "r²SCAN", "program": "dft", "known_error": "In our tests on 21 metals, its reflectance near 633 nm missed the measured one by 4 percentage points in the median, but by 19 to 28 in copper, TiN and AuAl₂, and in an earlier test by 38 in VN."}, "notes": ["The spectrum is that of independent particles, without local fields or spin–orbit coupling. The free electrons' damping isn't calculated, but taken as 0.1 eV. The transitions between bands are smeared by 0.1 eV, and their lifetimes, which would smooth peaks and dips, are left out.", "A reflectance is a flat surface's at normal incidence, and the colour is that of its mirror reflection in daylight. They and ε are means over polarisations. The film is free-standing and has that mean ε, and the sunlight is AM1.5G. The sphere is far smaller than the wavelength, and a value for a range is a mean over photon energy. The dip is the lowest clear local minimum from 390 to 750 nm, and its place is only rough.", "r²SCAN puts the filled d bands of Cu too high, so any transitions from them begin too low, in a true metal by some tenths of an eV. These are the figures of the magnetic order that is given, and can change much with that order. The plasma energy and colour can be far off if the moments are false.", "The lowest plasmon is taken as the first energy at which ε₁ rises through zero with an ε₂ under 2, or under 5 if that zero is sharp. The strongest peak of energy loss can lie far higher. Over 8 eV ε₁ often grazes zero, so the plasmon can be many eV wide, and another zero could have counted. Its energy hasn't been tested against measurement.", "The remaining notes are on the crystal's structure and ground state.", "r²SCAN puts the magnetic metals Cr, Fe and Co too low in energy beside many of their compounds, so one that has been made can seem unstable, most of all where that element is among its competing phases.", "r²SCAN can give a metal moments that are too large, or that the real one lacks, and can choose the wrong order."], "values": {"unscreened_plasma_energy_of_free_electrons_eV": 4.03, "least_unscreened_plasma_energy_over_polarisations_eV": 3.92, "polarisation_of_plasmon_and_onset": "none, as they are those of the mean ε", "lowest_plasmon_eV": 13.35, "interband_onset_eV": null, "reflectance_percent": {"450 nm": 38, "550 nm": 42, "633 nm": 44, "650 nm": 45}, "permittivity_at_633_nm": {"ε1": -0.15, "ε2": 11}, "dip_in_reflectance": {"wavelength_nm": 410, "reflectance_percent": 36}, "interband_ε2": {"0.5 eV": 99, "0.75 eV": 40, "1 eV": 22, "1.25 eV": 10, "1.5 eV": 9.6, "2 eV": 11, "3 eV": 9.3, "5 eV": 7.3}, "plasmonic_quality_−ε1/ε2_at_633_nm": 0.01, "colour_CIELAB": {"L*": 71, "a*": 0, "b*": 5, "C*": 5}, "sunlight_absorbed_by_an_opaque_piece_percent": 44, "daylight_through_a_10_nm_film_percent": 39, "width_of_hyperbolic_range_eV": 0.0, "absorption_of_a_small_sphere_in_water_um2_per_um3": {"400 to 700 nm": 21, "700 to 1350 nm": 9.5}, "mean_interband_ε2_from_800_to_2500_nm": 29}, "structure": {"cell": {"a": 4.578, "c": 22.496}, "sites": [["Sc", "6c", 0, 0, 0.1204], ["Sc", "6c", 0, 0, 0.3711], ["Co", "3a", 0, 0, 0], ["Cu", "6c", 0, 0, 0.2492], ["Zn", "3b", 0, 0, 0.5]], "relaxed_in": "r²SCAN", "starting_structure": "a calculated one from the Alexandria database"}, "ground_state": {"method": "r²SCAN", "program": "dft", "energy_above_hull_meV_per_atom": 26, "magnetic_order": "ferromagnetic"}, "notes_on_the_results": {"notes": ["The free electrons' plasma energy is 4.03 eV (4.1 across c and 3.9 along c). The mean ε₁ first rises through zero at 2.06 eV, but with an ε₂ of 11 that is too damped to count as a plasmon. The lowest zero that is sharp, or has little loss, is the plasmon at 13.35 eV.", "Up to 8 eV, the mean ε₂ of the transitions between bands has a local peak of 11 at 3.5 eV. It is already over 1 at 0.3 eV, the lowest energy that is looked at, so no onset is given. A clear window, in which it stays under 1 just above the plasmon, is looked for only where the plasmon lies under 5 eV.", "The absorption of a small sphere of it in water has no strong, clear peak between 0.5 and 5 eV, but rises to 60 μm² per μm³ by 5 eV. The sphere's plasmon needs ε₁ near −3.5 and a small ε₂.", "From 5.17 eV to 5.44 eV, ε₁ is negative for one polarisation and positive for another, and that is the widest of several such stretches. But to count as hyperbolic it has to be larger in size than ε₂ in both, and no such range is 0.05 eV wide. Within that stretch it comes nearest at 5.29 eV, where ε is −0.27 + 8.2i across c and 0.25 + 7.6i along c."]}, "run_times": {"this_property": ["r²SCAN single point with independent-particle optics (8 atoms, 1,600 k-points, 123 bands, k·p interpolation between the k-points, spin-polarised): 1.9 min on 16 vCPUs (AMD EPYC)."]}}